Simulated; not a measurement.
{"material": "amorphous Al₃₇Ca₃₂B₃₁ oxynitride with 7% N", "family": "silicate glasses and oxynitrides", "design": {"base": "Al", "second": "B", "second_percent": 31, "third": "Ca", "third_percent": 32, "fourth": null, "fourth_percent": 0, "nitrogen": 7}, "nominal_atomic_percent": {"Al": 16.12, "B": 13.51, "Ca": 13.95, "N": 3.95, "O": 52.47}, "method": "One cell of this glass, which learned potentials quenched from the melt and DFT then relaxed. One cell's values scatter about the glass's. Springs kept the hot anions from pairing. So fast a quench leaves more disorder than a real glass has, and the composition may really crystallise or unmix. VASP then calculated the cells in r²SCAN+rVV10 at one k-point, without spin. A cell counts as relaxed if no force is over 0.15 eV/Å. A learned potential proposes how the ions follow a strain or a field, and directions in which it slides are pinned. That can leave one cell's modulus a fifth too high. The moduli are Voigt's averages, an upper bound. Neighbours are counted within 1.32 times the cation's usual distance to its three nearest anions, and their means are over the cations. The mean bond length averages each kind of bond's median. The formation energy is from the elements' crystals and molecules, whose runs had their own cutoff and k-meshes, with no correction. The electrons' responses are plain r²SCAN's. The spectrum is of independent electrons on a finer mesh, with the empty bands raised by HSE06's shift. Tauc's line is fitted where α is 30,000 to 200,000 per cm, and no gap is given where it ends well below the cells' lowest transitions. The index is at 633 nm, from ε∞ in a finite field, with that spectrum's dispersion.", "check_against_measurements": {"summary": "Against measurements on dense films and bulk glasses of oxides and oxynitrides, this method's mean error, and its root-mean-square error in a change, were: density 1% low and 5% (45 cases); Young's modulus 18% low and 21% (29 cases); index 1% high and 3% (34 cases); dielectric constant κ 3% low and 37% (76 cases); Tauc gap 13% low and 23% (31 cases, and 1 with no value). Over amorphous materials of all sorts, they were 1% high and 2% for 50 bond lengths, and 1% high and 13% for 53 coordination numbers. No formation energy or thermal conductivity was compared.", "properties": {"density": {"bar": "met", "least_change_taken_as_resolved": "12%"}, "Young's modulus": {"bar": "missed, with an error in a change of 21% (23% among films), against a bar of 11% and 64% for predicting no change", "least_change_taken_as_resolved": "26%"}, "refractive index": {"bar": "missed, with an error in a change of 4.1% among films, against a bar of 3.5% and 19% for predicting no change", "least_change_taken_as_resolved": "7%"}, "dielectric constant κ": {"bar": "missed, with an error in a change of 37% (45% among films), against a bar of 15% and 90% for predicting no change", "least_change_taken_as_resolved": "57%"}, "Tauc gap": {"bar": "missed, with an error in a change of 23%, against a bar of 9% and 39% for predicting no change", "least_change_taken_as_resolved": "26%"}, "mean bond length": {"bar": "missed, with an error in a change of 2.7% among films, against a bar of 2% and 22% for predicting no change", "least_change_taken_as_resolved": "4%"}, "mean coordination number": {"bar": "missed, with an error in a change of 13% (15% among films), against a bar of 10% and 69% for predicting no change", "least_change_taken_as_resolved": "17%"}}}, "atoms_in_the_cell": {"Al": 16, "B": 14, "Ca": 14, "N": 4, "O": 53}, "density_g_per_cm3": 2.728, "youngs_modulus_gpa": 85.814, "mean_coordination": 4.568, "mean_bond_length_angstrom": 1.986, "formation_energy_ev_per_atom": -2.944, "static_dielectric_constant": 8.282, "refractive_index": 1.67, "tauc_gap_ev": 5.426, "bulk_modulus_gpa": 68.187, "shear_modulus_gpa": 33.255, "electronic_dielectric_constant": 2.736, "hse06_gap_between_levels_at_gamma_ev": 4.253, "failures": [], "structure_from_the_learned_potential": {"cubic_cell_side_angstrom": 10.786, "positions_angstrom": {"Al": [[3.558, 3.916, 1.871], [9.072, 8.35, 4.524], [6.639, 8.646, 2.478], [8.664, 8.728, 0.051], [2.594, 9.162, 9.661], [9.235, 3.714, 10.172], [1.768, 2.46, 3.871], [0.248, 9.899, 8.898], [4.695, 3.142, 7.575], [3.72, 7.08, 1.335], [6.202, 6.216, 6.184], [4.239, 5.848, 8.276], [4.565, 10.66, 7.426], [6.424, 9.16, 5.41], [8.06, 6.032, 3.864], [3.706, 8.561, 5.739]], "B": [[3.906, 1.545, 0.576], [5.908, 2.432, 2.718], [1.764, 7.262, 7.901], [2.044, 2.947, 6.597], [9.906, 10.657, 3.408], [2.236, 7.52, 3.704], [1.418, 7.042, 5.958], [7.613, 1.526, 8.91], [0.245, 3.477, 1.543], [7.229, 3.632, 6.224], [8.503, 6.546, 10.546], [6.786, 7.138, 8.734], [5.503, 1.186, 9.471], [0.213, 3.833, 8.016]], "Ca": [[9.259, 5.95, 7.168], [7.016, 1.093, 5.055], [10.771, 6.264, 2.291], [9.01, 2.904, 3.244], [6.111, 4.116, 10.665], [8.166, 0.878, 0.7], [1.266, 0.647, 1.326], [5.441, 9.051, 10.488], [2.183, 4.467, 10.014], [4.742, 4.049, 4.711], [4.05, 10.718, 3.376], [8.094, 9.869, 7.847], [1.271, 10.257, 5.433], [9.878, 1.768, 6.406]], "N": [[7.871, 2.609, 9.79], [7.751, 7.51, 9.748], [2.377, 7.83, 6.622], [6.66, 0.405, 9.441]], "O": [[0.963, 4.554, 1.186], [8.31, 5.207, 10.484], [3.581, 10.324, 5.991], [1.314, 6.879, 4.569], [5.013, 1.898, 10.58], [4.017, 9.626, 8.722], [9.481, 0.797, 4.335], [0.467, 2.788, 2.723], [1.228, 8.305, 8.789], [6.091, 10.373, 6.626], [3.297, 8.21, 0.105], [5.32, 3.529, 2.075], [0.667, 6.524, 7.009], [1.999, 0.758, 3.574], [2.587, 6.313, 8.623], [2.971, 2.568, 0.809], [4.704, 1.462, 8.294], [7.95, 7.752, 3.226], [10.361, 9.381, 3.915], [10.118, 3.882, 7.049], [6.024, 2.928, 6.42], [9.937, 0.097, 2.072], [9.23, 6.703, 5.071], [1.482, 10.498, 10.016], [9.431, 7.197, 0.587], [8.166, 1.296, 7.683], [9.513, 9.842, 9.819], [4.679, 5.442, 6.642], [1.243, 2.491, 5.583], [3.38, 2.985, 6.421], [7.147, 7.247, 7.418], [4.447, 4.202, 8.962], [7.141, 1.984, 2.379], [5.31, 7.852, 5.685], [6.487, 5.656, 4.514], [10.736, 10.527, 7.31], [8.137, 9.251, 5.642], [3.77, 5.356, 0.891], [8.089, 3.073, 5.327], [1.528, 3.325, 7.841], [5.507, 6.789, 9.111], [9.98, 2.932, 0.816], [2.908, 3.735, 3.472], [3.771, 0.324, 1.101], [7.418, 9.442, 1.075], [10.716, 4.234, 9.305], [8.986, 5.045, 2.819], [2.981, 8.59, 4.106], [5.24, 1.899, 3.794], [6.135, 9.77, 3.774], [7.344, 4.834, 6.838], [2.299, 7.042, 2.452], [5.273, 7.804, 1.795]]}}, "structure_relaxed_by_dft": {"cubic_cell_side_angstrom": 10.763, "positions_angstrom": {"Al": [[3.532, 3.916, 1.861], [9.072, 8.31, 4.516], [6.637, 8.634, 2.481], [8.658, 8.733, 0.066], [2.599, 9.173, 9.647], [9.194, 3.724, 10.154], [1.76, 2.444, 3.857], [0.254, 9.903, 8.878], [4.687, 3.151, 7.553], [3.715, 7.071, 1.327], [6.186, 6.198, 6.176], [4.217, 5.836, 8.285], [4.569, 10.65, 7.409], [6.431, 9.127, 5.407], [8.043, 5.997, 3.853], [3.702, 8.543, 5.729]], "B": [[3.918, 1.531, 0.577], [5.889, 2.425, 2.708], [1.759, 7.255, 7.896], [2.035, 2.916, 6.578], [9.883, 10.617, 3.38], [2.218, 7.506, 3.701], [1.405, 7.029, 5.96], [7.595, 1.531, 8.867], [0.237, 3.462, 1.535], [7.221, 3.621, 6.205], [8.48, 6.55, 10.54], [6.766, 7.13, 8.732], [5.506, 1.194, 9.451], [0.2, 3.817, 7.993]], "Ca": [[9.232, 5.937, 7.166], [6.998, 1.082, 5.046], [10.745, 6.25, 2.288], [8.988, 2.877, 3.224], [6.076, 4.128, 10.65], [8.151, 0.893, 0.668], [1.267, 0.636, 1.327], [5.428, 9.084, 10.495], [2.168, 4.435, 9.983], [4.724, 4.039, 4.693], [4.054, 10.69, 3.374], [8.082, 9.841, 7.834], [1.265, 10.26, 5.411], [9.844, 1.762, 6.374]], "N": [[7.844, 2.625, 9.731], [7.74, 7.513, 9.734], [2.391, 7.787, 6.619], [6.655, 0.398, 9.425]], "O": [[0.966, 4.536, 1.177], [8.276, 5.208, 10.484], [3.577, 10.307, 5.979], [1.293, 6.866, 4.566], [5.017, 1.905, 10.558], [4.018, 9.626, 8.709], [9.461, 0.779, 4.31], [0.459, 2.764, 2.713], [1.235, 8.317, 8.776], [6.09, 10.344, 6.611], [3.288, 8.217, 0.116], [5.294, 3.528, 2.075], [0.635, 6.537, 7.017], [2.002, 0.748, 3.546], [2.562, 6.29, 8.629], [2.968, 2.543, 0.819], [4.707, 1.472, 8.271], [7.937, 7.72, 3.223], [10.35, 9.34, 3.888], [10.087, 3.875, 7.018], [6.014, 2.921, 6.403], [9.915, 0.077, 2.042], [9.214, 6.659, 5.06], [1.489, 10.514, 9.988], [9.421, 7.2, 0.601], [8.145, 1.287, 7.639], [9.497, 9.843, 9.796], [4.675, 5.411, 6.657], [1.234, 2.444, 5.567], [3.369, 2.974, 6.399], [7.121, 7.239, 7.41], [4.415, 4.184, 8.956], [7.121, 1.981, 2.353], [5.303, 7.827, 5.665], [6.467, 5.634, 4.503], [10.716, 10.514, 7.282], [8.144, 9.207, 5.642], [3.769, 5.349, 0.877], [8.074, 3.064, 5.295], [1.513, 3.292, 7.826], [5.494, 6.761, 9.117], [9.941, 2.925, 0.807], [2.886, 3.729, 3.464], [3.809, 0.301, 1.094], [7.409, 9.438, 1.09], [10.679, 4.221, 9.282], [8.975, 5.019, 2.805], [2.953, 8.586, 4.104], [5.227, 1.885, 3.787], [6.148, 9.757, 3.778], [7.335, 4.826, 6.824], [2.299, 7.016, 2.451], [5.26, 7.805, 1.806]]}}, "run_times": ["melt and quench on the learned potential PET-MAD-S 1.6 (with VASP's single points, to correct its pressure), 6 runs (101 atoms): 6,903 to 7,163 s each on 4 vCPUs (AMD EPYC).", "r²SCAN+rVV10 relaxation in VASP, 6 runs (101 atoms): 232 to 1,323 s each on 16 vCPUs (AMD EPYC).", "r²SCAN response to a field in VASP, 4 runs (101 atoms): 844 to 3,152 s each on 16 vCPUs (AMD EPYC, Intel Xeon).", "r²SCAN+rVV10 force constants in VASP, 4 runs (101 atoms): 573 to 686 s each on 16 vCPUs (AMD EPYC).", "r²SCAN+rVV10 elastic constants in VASP, 6 runs (101 atoms): 459 to 1,185 s each on 16 vCPUs (AMD EPYC, Intel Xeon).", "HSE06 levels in VASP, 4 runs (101 atoms): 114 to 214 s each on 16 vCPUs (AMD EPYC, Intel Xeon).", "r²SCAN optical spectrum in VASP, 4 runs (101 atoms): 539 to 827 s each on 16 vCPUs (AMD EPYC, Intel Xeon)."]}